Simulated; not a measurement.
{"formula": "NbZnGa2", "space_group": "I-4m2", "property": "electric field gradients and quadrupole couplings", "method": {"name": "r²SCAN", "program": "dft", "known_error": "In our tests on 74 crystals, 83 quadrupole couplings of various elements lay typically 10% from the measured ones, and within 25% four times in five, though small ones can be far off."}, "notes": ["The gradients are for atoms at rest. Vzz is the tensor's principal value of largest size. A coupling is the size of eQVzz/h, for the isotope's tabulated quadrupole moment Q (Stone, IAEA, INDC(NDS)-0833, 2021). A site's number counts its element's sites in the structure's order."], "caution": "Some of these results are doubtful; see the notes after them.", "structure": {"cell": {"a": 3.738, "c": 8.938}, "sites": [["Nb", "2a", 0, 0, 0], ["Zn", "2c", 0, 0.5, 0.25], ["Ga", "2b", 0, 0, 0.5], ["Ga", "2d", 0, 0.5, 0.75]], "relaxed_in": "r²SCAN", "starting_structure": "a calculated one from the Alexandria database"}, "values": {"sites": {"Nb": {"Vzz_1e21_V_per_m2": -3.74, "asymmetry": 0.0, "isotope": "93Nb", "quadrupole_coupling_size_MHz": 28.9, "highest_NQR_line_MHz": 4.82}, "Zn": {"Vzz_1e21_V_per_m2": -3.09, "asymmetry": 0.0, "isotope": "67Zn", "quadrupole_coupling_size_MHz": 9.12, "highest_NQR_line_MHz": 2.74}, "Ga1": {"Vzz_1e21_V_per_m2": 13.1, "asymmetry": 0.0, "Vzz_axis": "along c", "isotope": "69Ga", "quadrupole_coupling_size_MHz": 54.3, "highest_NQR_line_MHz": 27.2}, "Ga2": {"Vzz_1e21_V_per_m2": -2.94, "asymmetry": 0.0, "Vzz_axis": "along c", "isotope": "69Ga", "quadrupole_coupling_size_MHz": 12.2, "highest_NQR_line_MHz": 6.08}}}, "ground_state": {"method": "r²SCAN", "program": "dft", "energy_above_hull_meV_per_atom": 57, "magnetic_order": "none"}, "notes_on_the_results": {"notes": ["By Löwdin's projections, Ga1's p orbital along the axis of Vzz holds 0.62 electrons, and the two across it 0.83 each on average; Ga2's p orbital along the axis of Vzz holds 0.81 electrons, and the two across it 0.88 each on average. These counts move charge from anions to cations, so they compare only between sites with like neighbours, and to about 0.03 electron. In our tests such counts followed large changes of a gradient, but not always those of about 10%.", "At Nb and Zn, a coarser mesh of k-points may change the gradient by up to a quarter, or by 0.04 × 10²¹ V/m² where it is small."]}, "run_times": {"this_property": ["r²SCAN single point with electric field gradients (4 atoms, 16,200 k-points): 27 s on 16 vCPUs (AMD EPYC).", "r²SCAN single point with electric field gradients (4 atoms, 6,561 k-points): 41 s on 4 vCPUs (AMD EPYC).", "r²SCAN single point (4 atoms, 3,888 k-points): 40 s on 4 vCPUs (AMD EPYC).", "Together these used 13 vCPU-minutes."]}}